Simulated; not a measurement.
{"formula": "SrCuIn4", "space_group": "Cmcm", "property": "optical response and colour of a metal", "method": {"name": "r²SCAN", "program": "dft", "known_error": "In our tests on 21 metals, its reflectance near 633 nm missed the measured one by 4 percentage points in the median, but by 19 to 28 in copper, TiN and AuAl₂, and in an earlier test by 38 in VN."}, "notes": ["The spectrum is that of independent particles, without local fields or spin–orbit coupling. The free electrons' damping isn't calculated, but taken as 0.1 eV. The transitions between bands are smeared by 0.1 eV, and their lifetimes, which would smooth peaks and dips, are left out.", "A reflectance is a flat surface's at normal incidence, and the colour is that of its mirror reflection in daylight. They and ε are means over polarisations. The film is free-standing and has that mean ε, and the sunlight is AM1.5G. The sphere is far smaller than the wavelength, and a value for a range is a mean over photon energy.", "The lowest plasmon is taken as the first energy at which ε₁ rises through zero with an ε₂ under 2, or under 5 if that zero is sharp. The strongest peak of energy loss can lie far higher. Over 8 eV ε₁ often grazes zero, so the plasmon can be many eV wide, and another zero could have counted. Its energy hasn't been tested against measurement."], "structure": {"cell": {"a": 4.53, "b": 17.178, "c": 7.494}, "sites": [["Sr", "4c", 0, 0.3796, 0.25], ["Cu", "4c", 0, 0.7273, 0.25], ["In", "4a", 0, 0, 0], ["In", "4c", 0, 0.5732, 0.25], ["In", "8f", 0, 0.1869, 0.0514]], "relaxed_in": "r²SCAN", "starting_structure": "a calculated one from the Alexandria database"}, "values": {"unscreened_plasma_energy_of_free_electrons_eV": 5.02, "least_unscreened_plasma_energy_over_polarisations_eV": 4.75, "polarisation_of_plasmon_and_onset": "along a", "lowest_plasmon_eV": 11.36, "interband_onset_eV": null, "reflectance_percent": {"450 nm": 69, "550 nm": 72, "633 nm": 74, "650 nm": 74}, "permittivity_at_633_nm": {"ε1": -19, "ε2": 22}, "interband_ε2": {"0.5 eV": 112, "0.75 eV": 70, "1 eV": 53, "1.25 eV": 48, "1.5 eV": 41, "2 eV": 21, "3 eV": 10, "5 eV": 3.7}, "plasmonic_quality_−ε1/ε2_at_633_nm": 0.86, "colour_CIELAB": {"L*": 88, "a*": 1, "b*": 2, "C*": 2}, "sunlight_absorbed_by_an_opaque_piece_percent": 26, "daylight_through_a_10_nm_film_percent": 20, "width_of_hyperbolic_range_eV": 0.0, "absorption_of_a_small_sphere_in_water_um2_per_um3": {"400 to 700 nm": 13, "700 to 1350 nm": 2.8}, "mean_interband_ε2_from_800_to_2500_nm": 60}, "ground_state": {"method": "r²SCAN", "program": "dft", "energy_above_hull_meV_per_atom": 7, "magnetic_order": "none"}, "notes_on_the_results": {"notes": ["The free electrons' plasma energy is 5.02 eV (5.5 along a, 4.7 along b and 4.8 along c). The plasmon is given for light polarised along a, where the crystal conducts best. With the transitions between bands, the lowest plasmon lies at 11.36 eV, where that polarisation's ε₁ rises through zero and ε₂, with the free electrons' part, is 0.30.", "For light polarised along a, the ε₂ of the transitions between bands is already over 1 at 0.3 eV, the lowest energy that is looked at, so no onset is given. A clear window, in which it stays under 1 just above the plasmon, is looked for only where the plasmon lies under 5 eV.", "At 633 nm, depending on the polarisation, it reflects 76% along a, 77% along b and 68% along c, a contrast of 8 points by the unrounded values.", "The absorption of a small sphere of it in water has no strong, clear peak between 0.5 and 5 eV, but rises to 135 μm² per μm³ by 5 eV. The sphere's plasmon needs ε₁ near −3.5 and a small ε₂."]}, "run_times": {"this_property": ["r²SCAN single point with independent-particle optics (12 atoms, 240 k-points, 120-point k-mesh for the optics, 174 bands, k·p interpolation between the k-points): 2.6 min on 4 vCPUs (AMD EPYC)."]}}